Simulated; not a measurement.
{"material": "amorphous SiO₂/largely crystalline HfO₂ with an oxide layer of 50% Ga and 50% Yb", "family": "dipole layers between amorphous silica and largely crystalline hafnia", "design": {"dopant": "Ga", "codopant": "Yb", "share": 50}, "added_cations_1e14_per_cm2": {"Ga": 3.63, "Yb": 3.63}, "method": "Learned potentials made this structure. NEP89 quenched the two films, and PET-MAD relaxed them, and then, with every mass set to 25 u, melted the middle of the stack at 5000 K, held it at 3200 K for 4.5 ps, cooled it to 1400 K in 9 ps and then to 100 K, and relaxed it. r²SCAN in VASP at 420 eV (PAW, Γ point, dipole correction) then relaxed it for up to 12 steps, towards 0.12 eV/Å. Atoms tagged 0 stayed where the potentials put them, and those tagged 2 moved as one body. A threshold shift is the vacuum step of a blank, which is the same stack with a layer of HfO₂, less this stack's. The learned potential is poor for open 4f shells, so it melted Lu in place of Yb, and only the DFT relaxation tells the two apart. There Yb is trivalent, with its 4f electrons held in the core, so their levels are left out of the gap. Our DFT code has no PAW file of Eu, Gd or Yb with 4f in the core, so VASP calculated these cells. The undoped ones are our DFT code's.", "check_against_measurements": "This method missed its check: for six elements, differences between mean shifts were 0.32 V off, where 0.25 was allowed and predicting no change gives 0.44. That supports a large change's direction, and not its size. The other quantities are unchecked. No measured shift was compared for Ga. No measured shift was compared for Yb.", "limits": "There is no silicon channel, gate metal or fixed charge, and the layer was put at the interface by hand. The potentials have no explicit long-range electrostatics. PET-MAD's energies favour large dipoles more than r²SCAN's do, so it probably exaggerates differences between layers. The slab's free faces can set its gap. The melt's height is fixed by an assumed volume for each oxide, which the added thickness mostly repeats.", "note": "This is one small glass. Its step scatters from glass to glass by 0.6 to 1.2 V, depending on the layer, so only the mean of many is a prediction. A state's shares are of its weight inside VASP's PAW spheres, and another division would give other shares.", "zero_of_the_shifts": "The blank only adds HfO₂ to HfO₂, which should shift nothing, yet its vacuum step lies 0.26 ± 0.05 V from that of the stack with no layer, for an unknown cause. So the zero of these shifts is unsure by about that much, and those from the blank were mostly more negative than the measured ones.", "threshold_shift_of_all_cells_V": {"mean": 0.029, "standard_error": 0.077, "cells": 128, "mean_from_the_stack_with_no_layer": 0.294}, "r2SCAN": {"vacuum_step_hafnia_less_silica_eV": 0.085, "slab_gap_eV": 3.378, "highest_filled_state_shares": {"O": 0.95, "Si": 0.0, "Hf": 0.05, "Yb": 0.0, "Ga": 0.0}, "lowest_empty_state_shares": {"O": 0.45, "Si": 0.12, "Hf": 0.05, "Yb": 0.06, "Ga": 0.32}, "threshold_shift_V": -1.111, "largest_force_left_eV_per_angstrom": 0.246, "dopants": {"Ga": {"effective_coordination_number": 3.63, "oxygen_bond_angstrom": 1.836, "share_of_its_oxygens_on_Si": 0.38, "share_of_its_oxygens_on_Hf": 0.54}, "Yb": {"effective_coordination_number": 5.01, "oxygen_bond_angstrom": 2.175, "share_of_its_oxygens_on_Si": 0.26, "share_of_its_oxygens_on_Hf": 0.74}}, "Si_O_Si_bridges": 42, "oxygens_on_one_Si": 12, "O_O_bonds": 0}, "structure_from_the_learned_potentials": {"cell_angstrom": [10.5, 10.5, 29.0], "elements": "O Si O Si O O O O O O Si O Si O O O O Si O Si O O O Si O O Si O O O O Si Si Si O O Si O Si O O O O O O O Si Si Si O Si O Si Si O Si O O O O Si O Si Si O O O O O O Si O O Hf O O O O O O O Hf O O Hf O O Hf Hf Hf Hf O O O O O Hf O O O O O Hf O Hf Hf Hf O Hf O Hf Hf O O O Hf O Hf Hf O O O O Hf O O O O O O Hf O O Hf O O Hf O O Hf Hf O O O O O Yb O O Ga O O O O Yb Ga O Ga O Yb Yb Ga O O", "tags": "10001100010110110101101110011001111100011100111000100111100001000000010011211212221112221112221121211221212112211211211221221222211222112112221111111111111111111111", "positions_angstrom": [[1.856, 1.91, 13.134], [8.499, 0.38, 6.541], [6.005, 5.307, 8.133], [9.253, 5.872, 7.076], [3.195, 8.705, 18.273], [6.722, 3.586, 10.232], [2.183, 1.842, 8.322], [8.112, 10.235, 7.984], [0.698, 2.908, 6.401], [6.625, 9.179, 9.807], [9.8, 2.844, 7.248], [9.791, 5.395, 10.496], [0.967, 1.651, 9.418], [5.594, 0.103, 7.515], [8.146, 7.81, 19.607], [5.689, 3.896, 13.968], [1.512, 9.627, 7.99], [7.589, 8.833, 11.105], [10.091, 1.973, 8.585], [9.376, 6.856, 9.92], [7.229, 1.636, 12.282], [7.318, 10.379, 5.529], [6.933, 1.176, 9.67], [3.958, 5.168, 11.293], [8.099, 7.309, 10.811], [7.854, 5.862, 6.244], [1.434, 7.113, 6.227], [10.444, 10.227, 14.216], [2.925, 8.54, 9.921], [1.994, 0.681, 5.961], [9.397, 4.352, 7.615], [3.664, 8.743, 14.155], [0.135, 9.378, 10.87], [1.657, 3.121, 12.109], [3.107, 3.981, 12.258], [2.86, 6.413, 11.31], [5.011, 2.874, 6.326], [5.503, 6.865, 6.026], [4.252, 7.87, 6.034], [0.036, 7.998, 10.02], [1.319, 8.882, 11.944], [0.711, 0.251, 10.222], [9.069, 6.907, 8.34], [4.816, 9.271, 5.318], [3.215, 10.326, 14.604], [4.34, 4.422, 9.882], [7.458, 2.21, 10.809], [2.5, 8.381, 8.382], [2.096, 2.129, 6.717], [8.59, 2.023, 6.519], [2.722, 8.053, 11.457], [5.71, 4.23, 5.745], [5.738, 3.947, 9.01], [9.448, 4.224, 11.574], [6.895, 9.064, 12.514], [4.586, 9.252, 18.876], [1.415, 2.713, 10.574], [1.685, 7.072, 7.846], [0.053, 6.23, 6.108], [9.991, 10.393, 6.235], [1.025, 9.971, 6.46], [9.076, 9.68, 11.316], [6.66, 10.376, 8.696], [6.28, 5.552, 6.532], [3.852, 8.416, 7.5], [5.303, 1.534, 5.444], [3.381, 3.003, 6.292], [5.571, 2.79, 7.871], [1.128, 8.597, 5.632], [8.207, 3.832, 16.066], [5.718, 0.02, 5.892], [2.946, 6.941, 5.541], [10.353, 6.85, 14.742], [6.394, 1.133, 19.472], [6.384, 9.22, 21.862], [4.612, 5.368, 19.924], [10.142, 0.236, 17.96], [6.381, 3.973, 21.864], [6.274, 0.792, 15.17], [8.134, 3.647, 23.674], [8.133, 8.898, 23.675], [4.631, 5.087, 22.157], [5.035, 7.928, 19.666], [5.045, 8.572, 14.967], [1.254, 9.6, 18.15], [9.882, 9.221, 21.859], [1.14, 1.205, 23.622], [8.132, 10.336, 22.149], [1.051, 4.276, 18.213], [2.728, 1.653, 19.584], [9.799, 1.453, 19.436], [9.885, 1.246, 21.668], [4.634, 1.205, 23.621], [2.88, 3.974, 21.864], [6.377, 4.806, 17.937], [1.275, 0.156, 19.998], [4.634, 10.335, 22.15], [4.506, 10.454, 20.006], [1.13, 3.645, 23.682], [2.828, 0.66, 17.701], [0.692, 4.603, 16.024], [6.383, 6.497, 21.672], [2.882, 7.751, 23.254], [4.732, 2.465, 19.958], [2.882, 2.498, 23.249], [8.34, 4.186, 18.12], [9.883, 2.5, 23.25], [1.09, 5.392, 19.981], [4.446, 0.728, 16.335], [1.128, 8.898, 23.676], [1.132, 5.085, 22.157], [9.817, 6.828, 19.642], [8.074, 0.178, 20.023], [2.885, 1.251, 21.662], [8.124, 5.244, 19.977], [6.769, 7.785, 15.599], [4.628, 3.645, 23.678], [6.578, 6.636, 19.355], [1.72, 6.371, 15.79], [9.886, 3.97, 21.863], [8.125, 1.208, 23.619], [9.958, 2.995, 18.021], [1.139, 6.457, 23.626], [1.131, 10.337, 22.149], [2.892, 3.346, 18.183], [2.887, 6.501, 21.67], [2.881, 9.225, 21.867], [9.882, 6.497, 21.672], [8.134, 6.457, 23.628], [5.58, 2.117, 17.537], [4.738, 3.866, 18.614], [6.381, 1.247, 21.663], [4.634, 8.894, 23.675], [6.383, 7.749, 23.254], [0.316, 4.002, 12.52], [4.054, 2.457, 15.436], [9.883, 7.753, 23.251], [9.778, 5.652, 18.001], [7.814, 2.521, 19.199], [6.38, 2.5, 23.247], [8.134, 5.087, 22.154], [4.633, 6.454, 23.632], [5.544, 10.058, 17.826], [1.056, 2.677, 19.768], [0.88, 8.043, 19.401], [0.776, 8.426, 16.597], [2.815, 6.88, 19.526], [5.282, 5.717, 12.007], [8.289, 9.001, 15.216], [3.864, 3.876, 14.285], [2.322, 5.962, 17.668], [9.01, 2.831, 10.877], [8.386, 4.68, 12.723], [2.436, 7.864, 14.578], [6.421, 2.848, 15.638], [6.615, 5.246, 13.13], [7.295, 6.206, 14.55], [10.12, 8.64, 15.194], [3.804, 8.643, 12.515], [9.469, 4.977, 14.79], [7.653, 0.09, 13.68], [1.577, 0.321, 13.911], [6.626, 7.303, 17.424], [3.134, 5.346, 14.862]]}, "structure_after_r2SCAN": {"cell_angstrom": [10.5, 10.5, 29.0], "elements": "O Si O Si O O O O O O Si O Si O O O O Si O Si O O O Si O O Si O O O O Si Si Si O O Si O Si O O O O O O O Si Si Si O Si O Si Si O Si O O O O Si O Si Si O O O O O O Si O O Hf O O O O O O O Hf O O Hf O O Hf Hf Hf Hf O O O O O Hf O O O O O Hf O Hf Hf Hf O Hf O Hf Hf O O O Hf O Hf Hf O O O O Hf O O O O O O Hf O O Hf O O Hf O O Hf Hf O O O O O Yb O O Ga O O O O Yb Ga O Ga O Yb Yb Ga O O", "tags": "10001100010110110101101110011001111100011100111000100111100001000000010011211212221112221112221121211221212112211211211221221222211222112112221111111111111111111111", "positions_angstrom": [[1.686, 1.862, 12.923], [8.499, 0.38, 6.541], [6.005, 5.307, 8.133], [9.253, 5.872, 7.076], [3.125, 8.545, 17.779], [6.691, 3.583, 10.244], [2.183, 1.842, 8.322], [8.112, 10.235, 7.984], [0.698, 2.908, 6.401], [6.605, 9.177, 9.798], [9.8, 2.844, 7.248], [9.85, 5.408, 10.387], [0.963, 1.692, 9.403], [5.594, 0.103, 7.515], [8.02, 7.647, 19.076], [5.647, 3.797, 13.594], [1.512, 9.627, 7.99], [7.581, 8.823, 11.082], [10.091, 1.973, 8.585], [9.413, 6.882, 9.906], [7.351, 1.614, 12.236], [7.318, 10.379, 5.529], [6.918, 1.188, 9.639], [3.866, 5.192, 11.181], [8.127, 7.313, 10.785], [7.854, 5.862, 6.244], [1.434, 7.113, 6.227], [10.189, 10.181, 13.914], [2.894, 8.567, 9.9], [1.994, 0.681, 5.961], [9.397, 4.352, 7.615], [3.576, 8.761, 13.902], [0.116, 9.434, 10.822], [1.563, 3.157, 12.016], [3.014, 3.997, 12.133], [2.748, 6.422, 11.208], [5.011, 2.874, 6.326], [5.503, 6.865, 6.026], [4.252, 7.87, 6.034], [0.075, 8.021, 10.025], [1.33, 9.017, 11.922], [0.726, 0.309, 10.223], [9.069, 6.907, 8.34], [4.816, 9.271, 5.318], [2.938, 10.25, 14.304], [4.289, 4.399, 9.801], [7.477, 2.211, 10.77], [2.5, 8.381, 8.382], [2.096, 2.129, 6.717], [8.59, 2.023, 6.519], [2.71, 8.057, 11.424], [5.71, 4.23, 5.745], [5.738, 3.947, 9.01], [9.418, 4.248, 11.435], [6.957, 9.026, 12.524], [4.51, 9.089, 18.407], [1.335, 2.853, 10.46], [1.685, 7.072, 7.846], [0.053, 6.23, 6.108], [9.991, 10.393, 6.235], [1.025, 9.971, 6.46], [9.042, 9.718, 11.188], [6.66, 10.376, 8.696], [6.28, 5.552, 6.532], [3.852, 8.416, 7.5], [5.303, 1.534, 5.444], [3.381, 3.003, 6.292], [5.571, 2.79, 7.871], [1.128, 8.597, 5.632], [8.177, 3.655, 15.601], [5.718, 0.02, 5.892], [2.946, 6.941, 5.541], [10.327, 6.801, 14.287], [6.282, 0.992, 18.964], [6.249, 9.072, 21.315], [4.512, 5.228, 19.38], [10.092, 0.106, 17.408], [6.247, 3.826, 21.316], [6.322, 0.691, 14.892], [8.0, 3.5, 23.127], [7.999, 8.751, 23.128], [4.497, 4.94, 21.61], [4.916, 7.8, 19.267], [4.845, 8.816, 14.901], [1.211, 9.501, 17.681], [9.748, 9.074, 21.311], [1.006, 1.057, 23.074], [7.998, 10.188, 21.601], [0.963, 4.126, 17.718], [2.636, 1.521, 19.072], [9.69, 1.301, 18.893], [9.751, 1.099, 21.12], [4.5, 1.057, 23.074], [2.745, 3.827, 21.317], [6.261, 4.504, 17.312], [1.165, 0.019, 19.481], [4.499, 10.187, 21.602], [4.382, 10.335, 19.485], [0.996, 3.497, 23.135], [2.776, 0.493, 17.242], [0.696, 4.502, 15.516], [6.248, 6.35, 21.125], [2.748, 7.603, 22.706], [4.595, 2.35, 19.47], [2.748, 2.35, 22.702], [8.24, 4.036, 17.64], [9.748, 2.353, 22.702], [0.927, 5.251, 19.45], [4.423, 0.499, 15.891], [0.994, 8.75, 23.129], [0.998, 4.938, 21.609], [9.704, 6.687, 19.095], [7.964, 0.037, 19.484], [2.751, 1.104, 21.114], [7.992, 5.096, 19.439], [6.597, 7.841, 15.322], [4.494, 3.498, 23.13], [6.434, 6.501, 18.929], [1.696, 6.27, 15.364], [9.751, 3.822, 21.316], [7.991, 1.06, 23.072], [9.858, 2.881, 17.529], [1.004, 6.31, 23.078], [0.997, 10.19, 21.601], [2.776, 3.197, 17.665], [2.753, 6.353, 21.122], [2.747, 9.078, 21.32], [9.748, 6.349, 21.125], [8.0, 6.309, 23.08], [5.445, 1.896, 17.136], [4.607, 3.71, 18.104], [6.246, 1.1, 21.116], [4.499, 8.747, 23.128], [6.249, 7.601, 22.706], [0.233, 4.042, 12.448], [4.046, 2.264, 15.02], [9.748, 7.606, 22.704], [9.639, 5.543, 17.414], [7.724, 2.353, 18.668], [6.246, 2.352, 22.7], [8.0, 4.939, 21.607], [4.498, 6.307, 23.084], [5.526, 9.858, 17.384], [0.95, 2.524, 19.232], [0.753, 7.908, 18.865], [0.875, 8.301, 16.102], [2.705, 6.766, 19.031], [5.185, 5.822, 11.825], [8.24, 8.905, 15.157], [3.841, 3.778, 14.037], [2.203, 5.828, 17.224], [9.012, 2.854, 10.734], [8.299, 4.722, 12.496], [2.467, 7.661, 14.032], [6.335, 2.762, 15.307], [6.518, 5.254, 12.916], [7.144, 6.284, 14.289], [10.028, 8.523, 14.9], [3.9, 8.724, 12.293], [9.399, 4.949, 14.496], [7.862, 0.06, 13.607], [1.361, 0.168, 13.47], [6.325, 7.111, 17.022], [3.274, 5.303, 14.672]]}, "run_times": ["melt and quench of 2 cells with the learned potential PET-MAD, 64 runs (164 atoms): 2,583 to 5,877 s each on 4 vCPUs (AMD EPYC, Intel Xeon).", "r²SCAN relaxation in VASP, 128 runs (164 atoms): 961 to 6,635 s each on 16 vCPUs (AMD EPYC, Intel Xeon).", "HSE06 single point in VASP, 4 runs (164 atoms): 1,147 to 1,885 s each on 16 vCPUs (AMD EPYC, Intel Xeon)."]}